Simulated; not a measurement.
{"formula": "YNi2Ge2", "space_group": "I4/mmm", "property": "phonon spectrum", "method": {"name": "harmonic phonons by finite displacements in r²SCAN", "program": "The DFT code for the forces and phonopy 4.13 for the interpolation, with our own scripts for the force constants and sums", "known_error": "In our tests on crystals that r²SCAN makes metals without moments, the entropy at 298 K was typically 2% from the measured one and at worst 13% too low (13 crystals), the highest optical frequency at Γ, without any longitudinal shift, typically 4% and at worst 14% (14), and the zone's boundary wasn't tested."}, "notes": ["The force constants are from frozen waves at 10 distinct wavevectors, on a superlattice that is at least 11 Å across.", "The electrons are smeared by 0.15 eV, which weakens any anomaly that comes from the Fermi surface.", "The sums over the modes are given whether or not the crystal survives to each temperature, and leave out anharmonicity, thermal expansion and the electrons' part.", "The k-points can move a metal's low modes far: in our tests a denser mesh raised one by half in one metal, and made a large imaginary one real in another.", "An instability that the Fermi surface causes between the calculated wavevectors could be missed, as could a weak one to a uniform strain.", "The Debye temperature is that of a Debye spectrum with the same mean frequency, and can lie far from the usual one, which rests on the sound waves.", "The dispersion's lines are in the reciprocal axes of the conventional cell, and run from Γ up to the wave that doubles the primitive cell. A point with * is interpolated, which is least sure for the lowest branches, and can make a real mode imaginary.", "Wavevectors q are in the reciprocal axes of the conventional cell."], "values": {"has_imaginary_modes": false, "highest_frequency_cm-1": 265, "optical_frequencies_at_gamma_cm-1": [76, 76, 141, 147, 147, 173, 236, 237, 259, 259, 260, 260], "frequencies_at_zone_boundary_cm-1": {"q = (1/2, 0, 1/2)": [53, 56, 84, 109, 126, 139, 141, 151, 165, 229, 234, 236, 253, 254, 258], "q = (0, 0, 1)": [70, 70, 86, 86, 116, 132, 132, 155, 177, 177, 252, 256, 256, 265, 265], "q = (1/2, 1/2, 0)": [84, 101, 120, 122, 126, 133, 156, 194, 196, 214, 221, 239, 250, 252, 258]}, "dispersion_cm-1": {"(ζ, 0, 0)": {"ζ = 0": [0, 0, 0, 76, 76, 141, 147, 147, 173, 236, 237, 259, 259, 260, 260], "ζ = 1/4*": [42, 54, 67, 98, 112, 131, 140, 143, 173, 229, 233, 255, 256, 258, 259], "ζ = 1/2": [54, 57, 86, 113, 118, 139, 144, 155, 166, 232, 233, 236, 253, 254, 255], "ζ = 3/4*": [63, 73, 80, 97, 125, 126, 135, 162, 172, 194, 247, 252, 253, 259, 260], "ζ = 1": [70, 70, 86, 86, 116, 132, 132, 155, 177, 177, 252, 256, 256, 265, 265]}, "(ζ, ζ, 0)": {"ζ = 0": [0, 0, 0, 76, 76, 141, 147, 147, 173, 236, 237, 259, 259, 260, 260], "ζ = 1/8*": [39, 45, 64, 81, 90, 136, 141, 147, 175, 231, 234, 257, 258, 259, 261], "ζ = 1/4": [71, 80, 108, 110, 111, 125, 142, 143, 183, 217, 231, 248, 255, 259, 260], "ζ = 3/8*": [84, 97, 119, 121, 124, 135, 154, 158, 192, 215, 233, 234, 252, 256, 258], "ζ = 1/2": [84, 101, 120, 122, 126, 133, 156, 194, 196, 214, 221, 239, 250, 252, 258]}, "(0, 0, ζ)": {"ζ = 0": [0, 0, 0, 76, 76, 141, 147, 147, 173, 236, 237, 259, 259, 260, 260], "ζ = 1/4*": [24, 24, 43, 78, 78, 140, 145, 145, 173, 227, 241, 258, 258, 262, 262], "ζ = 1/2": [46, 46, 82, 82, 83, 137, 141, 141, 175, 211, 245, 257, 257, 264, 264], "ζ = 3/4*": [63, 63, 85, 85, 111, 135, 135, 142, 176, 191, 249, 256, 256, 265, 265], "ζ = 1": [70, 70, 86, 86, 116, 132, 132, 155, 177, 177, 252, 256, 256, 265, 265]}}, "density_of_states": {"bin_width_cm-1": 20, "percent_of_modes": [0, 0, 3, 7, 7, 10, 14, 9, 7, 2, 3, 9, 22, 5]}, "mean_frequency_cm-1": 169, "mean_frequency_by_element_cm-1": {"Y": 131, "Ni": 172, "Ge": 185}, "debye_temperature_of_the_mean_frequency_K": 324, "widest_gap_cm-1": 0, "zero_point_energy_meV_per_atom": 31.4, "vibrational_free_energy_meV_per_atom": {"50 K": 31, "100 K": 27, "200 K": 9, "298 K": -21, "600 K": -154, "1000 K": -391}, "vibrational_entropy_J_per_K_mol_atoms": {"50 K": 3.3, "100 K": 11.0, "200 K": 24.2, "298 K": 33.3, "600 K": 50.1, "1000 K": 62.8}, "isochoric_heat_capacity_J_per_K_mol_atoms": {"50 K": 7.0, "100 K": 15.6, "200 K": 21.8, "298 K": 23.4, "600 K": 24.6, "1000 K": 24.8}, "isochoric_specific_heat_at_298_K_J_per_g_K": 0.333, "mean_on_site_force_constant_N_per_m": {"Y": 94, "Ni": 119, "Ge": 170}, "rms_displacement_along_one_axis_at_298_K_Å": {"Y": 0.08, "Ni": 0.095, "Ge": 0.085}, "rms_displacement_along_one_axis_at_0_K_Å": {"Y": 0.039, "Ni": 0.046, "Ge": 0.04}, "rms_displacement_by_axis_at_298_K_Å": {"Y": {"c": 0.087, "perpendicular to c": 0.075}, "Ni": {"c": 0.085, "perpendicular to c": 0.1}, "Ge": {"c": 0.084, "perpendicular to c": 0.085}}}, "structure": {"cell": {"a": 4.042, "c": 9.736}, "sites": [["Y", "2a", 0, 0, 0], ["Ni", "4d", 0, 0.5, 0.25], ["Ge", "4e", 0, 0, 0.3703]], "relaxed_in": "r²SCAN", "starting_structure": "a calculated one from the Materials Project"}, "ground_state": {"method": "r²SCAN", "program": "dft", "energy_above_hull_meV_per_atom": 0, "magnetic_order": "none"}, "notes_on_the_results": {"notes": ["The zone's boundary is listed only where a wave doubles the cell. The softest mode there has 57% of its kinetic energy on Ni and 42% on Ge, and moves the atoms mostly perpendicular to c. Ni moves furthest.", "The spectrum has no gap wider than 6 cm⁻¹."]}, "run_times": {"this_property": ["r²SCAN single point (5 atoms, 1,152 k-points): 13 s on 4 vCPUs (AMD EPYC).", "r²SCAN single point, 35 runs: from 13 s (5 atoms, 1,152 k-points) to 74 s (20 atoms, 288 k-points) on 16 vCPUs (AMD EPYC), summing to 27 min.", "phonopy, phonon spectrum and thermal properties from given force constants (5 atoms): 2 s on 4 vCPUs (AMD EPYC).", "phonopy, phonon density of states from given force constants (5 atoms): 2 s on 4 vCPUs (AMD EPYC).", "phonopy, phonon dispersion from given force constants (5 atoms): 1 s on 4 vCPUs (AMD EPYC).", "Together these used 7.1 vCPU-hours."]}}